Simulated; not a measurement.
{"property": "capture of carriers at a defect's level", "host": "α-Al₂O₃", "formula": "Al2O3", "space_group": "R-3c", "defect": "Na on a site of Al", "symbol": "Na_Al", "level": "(+1/0)", "series": ["Capture at the levels of Na_Al in α-Al₂O₃", "Capture at the (+1/0) level of Na_Al in α-Al₂O₃, alone and with a neighbouring defect", "Capture at the (+1/0) level of defects on a site of Al in α-Al₂O₃", "Capture at the (+1/0) level of Na on a cation's site, in several hosts"], "method": "Every value is calculated by DFT, and not measured, in our plane-wave PAW DFT code. Each is under its method's name: the screened hybrid HSE06; DD-r²SCAN, which is r²SCAN with a share of 1/ε∞ = 0.322 of unscreened exact exchange; the middle-range hybrid HISS; or plain r²SCAN, whose gap is too narrow. The cell has 190 sites, on r²SCAN's lattice, with one mean-value k-point and smooth cutoffs centred on 510 eV (HSE06 and HISS) and 540 eV (DD-r²SCAN and r²SCAN). Each charge's start came from a search of many sites, shapes and spins in r²SCAN and HSE06. HSE06 relaxed those starts. To find two states that a downhill path joins, one charge's structure is then given the other charge and relaxed. Each method relaxed both states at those spins, and followed each along the line through the minima, with closed shells kept unpolarised. Lower electronic states were searched for at both minima's structures, and not at the other points. The points take a looser SCF tolerance than the default, which moved a test's energy by under 0.2 meV. Where the carrier leaves its orbital on the defect, the difference of the two curves is extended as a straight line. Levels have Kumagai and Oba's correction (Phys. Rev. B 89, 195205), and count from that method's own band edges. The ions beyond the cell are added, as a second vibration that a point charge displaces, to the relaxation energies, Huang–Rhys factors, light, barriers and cross-sections. Cross-sections follow Alkauskas, Yan and Van de Walle (Phys. Rev. B 90, 075202), on each method's anharmonic curves. All take HSE06's electron–phonon coupling with the bands within 26 meV of the edge, uncorrected for the cell's charge, and a point charge's Sommerfeld factor at HSE06's harmonic mean mass. That analysis is by our own code. There is no spin–orbit coupling, dispersion term, vibrational entropy or narrowing of the gap by vibrations.", "lab_check": {"result": "This kind missed most of the marks that were set before it was compared with measurements. Only its levels passed. The figures are HSE06's, mostly for Si, Ge and GaN, and no gate oxide or silicon nitride was checked.", "levels": "Passed in HSE06 and DD-r²SCAN, and missed in the other two. 55 of 57 were found, and missed by 0.13 eV on average (10% of the gap), and by up to 0.67. DD-r²SCAN's missed by 0.13, HISS's by 0.18 and r²SCAN's by 0.28. Differences within a host missed by 0.14 eV, which is 90% of their mean size, though those over 0.2 eV had the right sign in 93% of pairs. The only three in oxides (Ga₂O₃ and ZnO) were all about 0.4 eV too shallow (34 to 71% of their depth). HSE06's gaps of GaN and AlN are 8% too narrow, and the other hybrids' 5 to 16% too wide. Oxides' gaps may be further off.", "relaxation_energies": "Missed. 20 were too large by 0.17 eV on average (53% of the measured mean), as an offset and not a factor, and the other hybrids' were larger still. In GaN about 0.07 eV of that comes from how the measured ones are defined. Changes within a host were good to 28%, and those over 0.1 eV had the right sign in 96% of pairs. Ten phonon energies were 37% too low, largely as they leave out the ions beyond the cell.", "light": "Missed. All 16 energies were too low, by 0.45 eV on average (17%; DD-r²SCAN's missed by 12% and HISS's by 11%) and by up to 1.3 in ZnO, though changes over 0.2 eV within a host all had the right sign. Ten widths in GaN were within 11% on average, but their order was unreliable.", "cross_sections": "Missed badly. 30 of 44 got a value. The 16 that release under three times their relaxation energy were off by a median factor of 10, and by up to 10⁵. The other 14 were off by a median factor of about 6,000, and by up to 10¹⁰ or more, nearly all too low, as were all 7 at attractive centres.", "barriers": "Missed. The cross-sections' own had a value for only 11, which missed by 0.02 eV on average, or as much as their size. Of the 16 classical barriers on the curves, 8 were under 0.1 eV, and the rest were 0.12 to 2.3 eV. So a high barrier or a small cross-section here doesn't show that the real capture is slow."}, "known_error": "A random sample, of 69 levels of 25 defects, was repeated in HSE06 in a cell about twice as large, at one k-point. In gaps over 2 eV the levels moved by 0.3% of the gap on average, the relaxation energies by 1.5% of their mean and the barriers by 5% of theirs. In narrower gaps those were 1.3%, 7% and 27%, the last mostly in a few cases. Cross-sections typically moved under twofold, but at worst by over 10⁵ (in Ge). By the later, fuller set of those repeats, about one in nine distances between the minima, and one in seven Huang–Rhys factors, moved by 10% or more. Searching 26 crossings in all coordinates changed their barriers by about 20% of their mean, and lowered 5 by over 0.1 eV. In a small cell, VASP's HSE06 repeated 172 sums of the two relaxation energies to 0.3% of their mean in the wider gaps, and to 0.5% in the narrower. In one more it ended in another electronic state, and was 55% higher. A barrier that rests on an extended curve is rough. Searching 47 defects again, with three times the random moves, found a state that was over 0.1 eV lower at 5 of their 154 stable charges (3%), all in oxides.", "definitions": "Q is the mass-weighted distance along the straight line from the higher charge's minimum (x = 0) to the lower's (x = 1). A charge's relaxation energy is its energy at the other's structure above its own minimum. Its phonon energy is from the cell's curvature along Q about that minimum, and its Huang–Rhys factor counts the phonons in its relaxation. A barrier on the curves is the least classical energy at which the two states meet, with the carrier at its band's edge. Tunnelling or a crossing off the line can make a real activation energy far lower, and a repulsive centre's field adds to it. Marcus's is (released − λ)²/4λ, for the mean relaxation energy λ, where the two are within twofold. A capture is inverted if it releases more than the final charge's relaxation energy. Light's energies are vertical ones, between the level and that band's edge. They're given where they lie in the gap and both charges keep the carrier on the defect, and don't show that it glows. A width is at half height, for a Gaussian. It takes one vibration along the line for all those in the cell, and so is narrower than they would give wherever soft and stiff ones both take part. A cross-section is for direct capture by many phonons alone, into one final structure, and is the coefficient over √(3kT/m), with the density-of-states mass. It leaves out capture through excited or hydrogen-like states, other vibrations, Auger capture and light, so a real one can be far larger. The carrier is taken to be in its band, though many oxides trap holes by themselves. A host's atom between the sites, with an empty site beside it, has sometimes just swung aside by about 1 Å, with its bonds whole. A small v is a vacancy.", "notes_with_values_in_HSE06_unless_they_name_another_method": ["Some of these results are doubtful; see the notes after them."], "band_gap_eV": {"HSE06": 8.11, "DD-r²SCAN": 10.15, "HISS": 9.45, "r²SCAN": 7.15}, "level_above_valence_band_eV": {"HSE06": 0.82, "DD-r²SCAN": 1.79, "HISS": 1.25, "r²SCAN": 0.22}, "distance_between_the_minima_u½Å": {"HSE06": 1.53, "DD-r²SCAN": 1.54, "HISS": 1.54, "r²SCAN": 1.07}, "longest_move_of_an_atom_Å": {"HSE06": 0.14, "DD-r²SCAN": 0.15, "HISS": 0.14, "r²SCAN": 0.1}, "part_of_each_relaxation_energy_from_ions_beyond_the_cell_eV": 0.39, "states": [{"charge": 1, "net_spin_μB": 3, "structure_in_HSE06": "One Na lies on a 6-fold site of Al, with 6 O at 2.12 to 2.23 Å.", "relaxation_is_a_rough_one_from_an_extended_curve_in": "HSE06 and r²SCAN", "relaxation_energy_eV": {"HSE06": 1.3, "DD-r²SCAN": 1.49, "HISS": 1.48, "r²SCAN": 0.58}, "phonon_energy_meV": {"HSE06": 59, "DD-r²SCAN": 64, "HISS": 64, "r²SCAN": 44}, "Huang_Rhys_factor": {"HSE06": 19.0, "DD-r²SCAN": 21.0, "HISS": 21.0, "r²SCAN": 8.0}}, {"charge": 0, "net_spin_μB": 2, "structure_in_HSE06": "One Na lies on a 6-fold site of Al, with 6 O at 2.04 to 2.24 Å.", "relaxation_energy_eV": {"HSE06": 1.25, "DD-r²SCAN": 1.63, "HISS": 1.62, "r²SCAN": 0.6}, "phonon_energy_meV": {"HSE06": 66, "DD-r²SCAN": 68, "HISS": 68, "r²SCAN": 48}, "Huang_Rhys_factor": {"HSE06": 17.0, "DD-r²SCAN": 22.0, "HISS": 22.0, "r²SCAN": 7.9}}], "electron_capture": {"reaction": "Na_Al(+1) + e⁻ → Na_Al(0)", "centre": "attractive", "energy_released_eV": {"HSE06": 7.3, "DD-r²SCAN": 8.36, "HISS": 8.2, "r²SCAN": 6.93}, "barrier_rests_on_an_extended_curve_in": "DD-r²SCAN, HISS and r²SCAN", "barrier_on_the_curves_eV": {"HSE06": "not found, as the level stops moving", "DD-r²SCAN": "over 2.5", "HISS": "over 2.5", "r²SCAN": "over 2.5"}, "Marcus's_barrier_eV": {"HSE06": "over 2.5", "DD-r²SCAN": "over 2.5", "HISS": "over 2.5", "r²SCAN": "over 2.5"}, "emitted_light_eV": {"HSE06": 6.04, "DD-r²SCAN": 6.74, "HISS": 6.58, "r²SCAN": 6.34}, "its_width_at_0_K_eV": {"HSE06": 0.55, "DD-r²SCAN": 0.73, "r²SCAN": 0.52}, "absorbed_light_that_frees_the_carrier_eV": {"DD-r²SCAN": 9.86}, "doubts_on_the_cross_section": "An attractive centre often captures much faster through its hydrogen-like states.", "direct_multiphonon_cross_section_at_300_K_cm²": {"DD-r²SCAN": "under 1e-24", "HISS": "under 1e-24", "r²SCAN": "under 1e-24"}, "in_HSE06": {"coupling_eV_per_u½Å": 0.0085, "coupling_taken_at": "Na_Al(+1)", "Sommerfeld_factor_at_300_K": 10.0}}, "hole_capture": {"reaction": "Na_Al(0) + h⁺ → Na_Al(+1)", "centre": "neutral", "energy_released_eV": {"HSE06": 0.82, "DD-r²SCAN": 1.79, "HISS": 1.25, "r²SCAN": 0.22}, "barrier_rests_on_an_extended_curve_in": "HSE06 and DD-r²SCAN", "barrier_on_the_curves_eV": {"HSE06": 0.05, "DD-r²SCAN": 0.02, "HISS": 0.01, "r²SCAN": 0.06}, "Marcus's_barrier_eV": {"HSE06": 0.04, "DD-r²SCAN": 0.01, "HISS": 0.01, "r²SCAN": 0.06}, "emitted_light_eV": {"DD-r²SCAN": 0.29}, "absorbed_light_that_frees_the_carrier_eV": {"HSE06": 2.07, "DD-r²SCAN": 3.41, "HISS": 2.87, "r²SCAN": 0.82}, "direct_multiphonon_cross_section_at_300_K_cm²": {"HSE06": 7.7e-16, "DD-r²SCAN": 2.3e-15, "HISS": 2.4e-15, "r²SCAN": 4.6e-16}, "its_range_among_the_hybrids_in_decades": 0.5, "in_HSE06": {"coupling_eV_per_u½Å": 0.024, "coupling_taken_at": "Na_Al(+1)", "Sommerfeld_factor_at_300_K": 1.0, "coefficient_at_300_K_cm³_per_s": 6.2e-09, "cross_section_cm²": {"150 K": 1e-15, "450 K": 6.8e-16}, "its_activation_energy_near_300_K_eV": -0.01}}, "agreement_between_methods": {"the_level_lies": {"in the gap's lower half": "HSE06, DD-r²SCAN, HISS and r²SCAN"}, "the_lower_barrier_on_the_curves_is": {"the hole's": "DD-r²SCAN, HISS and r²SCAN"}, "the_electron's_capture_is": {"inverted": "HSE06, DD-r²SCAN, HISS and r²SCAN"}, "the_hole's_capture_is": {"not inverted": "HSE06, HISS and r²SCAN", "inverted": "DD-r²SCAN"}, "range_of_λ_among_the_hybrids_as_percent_of_its_mean": 19}, "atoms_in_HSE06": {"orbital_that_takes_the_carrier": "By Löwdin's projections at x = 0.5 and one k-point, which can make like atoms differ, it has 50% on O1 (mostly p) and 22% on O9 (mostly p), and 7% on the half of the atoms that is furthest from the defect.", "bonds_and_near_distances_that_change_most_Å_from_+1_to_0": ["O1–O9 2.17 → 2.41", "Al3–O9 1.946 → 1.809", "Al2–O11 1.883 → 1.978", "Al2–O1 1.865 → 1.777", "Al1–O10 1.826 → 1.906", "O1–Na1 2.116 → 2.041", "Al1–O1 1.956 → 1.883"], "columns": "atom | place at x = 0, in Å from the defect's middle | move to x = 1, in Å | moments at x = 0 and 1, in μB | Bader charges likewise", "nearest_atoms": ["Na1 | 0.00 0.00 0.00 | -0.01 -0.05 -0.02 | 0.04 0.03 | 0.86 0.85", "O1 | 0.86 1.81 0.68 | -0.06 -0.13 0.01 | 0.57 0.01 | -1.20 -1.70", "O2 | -2.00 -0.16 0.68 | 0.00 0.01 0.00 | 0.57 0.59 | -1.20 -1.18", "O3 | 1.14 -1.65 0.68 | 0.01 -0.01 0.01 | 0.57 0.58 | -1.20 -1.19", "O4 | -0.77 -1.32 -1.62 | -0.01 -0.01 -0.01 | 0.01 0.01 | -1.70 -1.70", "O5 | 1.53 -0.01 -1.62 | 0.01 -0.02 -0.02 | 0.01 0.00 | -1.70 -1.70", "O6 | -0.76 1.33 -1.62 | 0.00 -0.01 -0.01 | 0.01 0.01 | -1.70 -1.70", "Al1 | -0.04 2.73 -0.79 | 0.04 -0.06 0.10 | 0.01 0.00 | 2.59 2.59", "Al2 | 2.48 1.41 1.52 | -0.10 0.00 -0.06 | 0.01 0.00 | 2.59 2.59", "O7 | -3.82 -1.34 0.60 | 0.00 0.00 0.00 | 0.28 0.26 | -1.48 -1.50", "O8 | 3.07 -2.64 0.60 | 0.01 -0.01 0.00 | 0.28 0.28 | -1.48 -1.48", "O9 | 0.76 3.98 0.60 | -0.04 0.11 0.03 | 0.28 0.00 | -1.48 -1.72", "O10 | -0.93 4.14 -1.54 | 0.01 -0.03 0.01 | 0.00 0.00 | -1.73 -1.72", "O11 | 3.85 1.39 2.81 | -0.01 -0.01 -0.01 | 0.00 0.00 | -1.73 -1.73", "Al3 | -0.01 5.52 1.51 | 0.01 -0.01 -0.04 | 0.01 0.00 | 2.59 2.59"]}, "curves_in_HSE06": {"columns": "x | Q in u½Å | the cell's energy in eV above its own minimum, of Na_Al(+1) | of Na_Al(0). Brackets mark a point that the curve leaves out, as one charge's electrons are changing their state there or before it, and a dash one that wasn't obtained.", "points": ["-1.56 | -2.39 | 2.612 | (3.734)", "-1.16 | -1.78 | 1.409 | (2.494)", "-0.77 | -1.18 | 0.609 | (1.657)", "-0.39 | -0.60 | 0.152 | 1.158", "0.00 | 0.00 | 0.000 | 0.858", "0.25 | 0.38 | 0.059 | 0.594", "0.50 | 0.77 | 0.224 | 0.292", "0.75 | 1.15 | (0.456) | 0.075", "1.00 | 1.53 | (0.672) | 0.000", "1.34 | 2.06 | (0.918) | 0.145", "1.69 | 2.60 | – | 0.605", "2.05 | 3.14 | – | 1.406", "2.42 | 3.71 | – | 2.609"]}, "host_crystal": {"primitive_cell_Å": ["-4.7596 0.0000 0.0000", "2.3798 -4.1219 0.0000", "-2.3798 1.3740 4.3321"], "supercell_matrix": [[-2, -3, -1], [0, 2, -1], [3, 0, -1]], "nearest_image_Å": 12.7, "means_over_directions_in_r²SCAN": {"optical_permittivity": 3.1, "static_permittivity": 10.1, "mean_longitudinal_optical_phonon_meV": 108}, "masses_of_one_band_and_valley_in_HSE06": {"electron": {"density_of_states": 0.38, "harmonic_mean": 0.38}, "hole": {"density_of_states": 2.1, "harmonic_mean": 0.9}}}, "notes_on_the_results": {"notes_with_values_in_HSE06_unless_they_name_another_method": ["In the search for starts Na_Al(+1) had another spin within 0.1 eV, so its spin is undecided.", "In HSE06 the level stops moving along the line before it reaches the conduction band. An excited state, which an extended curve may follow, or other motions could still take it there, so this doesn't show that electrons are captured slowly.", "In HSE06 the carrier moves to other atoms on the way to the conduction band, and the curves follow it. Its first orbital might still reach the band.", "In HSE06 and HISS the carrier changes its orbital on the defect between the minima. The curves keep to one orbital, so barriers beyond that change are less sure.", "In r²SCAN the carrier moves to other atoms on the way to the conduction band, and the curves follow it. Its first orbital might give a lower barrier."]}, "run_times": ["HSE06 relaxation and search for lower electronic states in our DFT code, 3 runs (190 atoms): 23 to 30 s each on one H100.", "HSE06 in our DFT code: both charges' relaxations, the points of both curves, and the searches for lower electronic states (190 atoms): 185 s on one H100.", "HSE06 relaxation of the perfect supercell, and band edges in the primitive cell, in our DFT code (190 atoms): 22 s on one H200.", "HSE06 electron–phonon couplings with the band edges in our DFT code (190 atoms): 135 s on one H100.", "DD-r²SCAN in our DFT code: both charges' relaxations, the points of both curves, and the searches for lower electronic states (190 atoms): 317 s on one H100.", "DD-r²SCAN relaxation of the perfect supercell, and band edges in the primitive cell, in our DFT code (190 atoms): 14 s on one H200.", "HISS in our DFT code: both charges' relaxations, the points of both curves, and the searches for lower electronic states (190 atoms): 243 s on one H100.", "HISS relaxation of the perfect supercell, and band edges in the primitive cell, in our DFT code (190 atoms): 28 s on one H200.", "r²SCAN in our DFT code: both charges' relaxations, the points of both curves, and the searches for lower electronic states (190 atoms): 848 s on 32 vCPUs (AMD EPYC 9755).", "r²SCAN relaxation of the perfect supercell, and band edges in the primitive cell, in our DFT code (190 atoms): 12 s on 32 vCPUs (AMD EPYC)."]}